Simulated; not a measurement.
{"formula": "La(SeO4)Cl", "space_group": "C2/m", "property": "effective masses", "method": {"name": "r²SCAN without spin–orbit coupling or phonons, as the bare bands' conductivity masses, averaged over each edge's carriers at 300 K", "program": "The DFT code and BoltzTraP2 26.3.1", "known_error": "In our tests against HSE06 with spin–orbit coupling, r²SCAN's mean masses were 8% off for the electrons of 12 semiconductors and 13% off for the holes of nine, which were mostly too light."}, "notes": ["A carrier's mass is the harmonic mean over directions.", "The distance to the next band is the least at one k-point, among the states within 0.1 eV of the edge.", "Values are capped at 50 mₑ. A heavier mass is only rough, and the interpolation's noise can make it far too light.", "Coordinates of k are in the reciprocal axes of the conventional cell.", "The remaining notes are on the crystal's structure and ground state.", "The gap in r²SCAN is typically 20 to 30% too narrow, by our tests."], "values": {"electron_mass_mₑ": 2.0, "electron_masses_by_direction_mₑ": {"along b": 1.1, "at 13° from [10−1]": 1.9, "at 10° from [101]": 12}, "electron_density_of_states_mass_mₑ": 2.8, "effective_density_of_conduction_states_at_300_K_per_cm3": 1.1e+20, "conduction_bottom_at": "zone-boundary point k = (1, 0, 0)", "distance_to_the_next_conduction_band_eV": 0.45, "hole_mass_mₑ": 2.0, "hole_masses_by_direction_mₑ": {"along c": 0.66, "normal to the bc plane": "over 50", "along b": "over 50"}, "hole_density_of_states_mass_mₑ": 9.4, "effective_density_of_valence_states_at_300_K_per_cm3": 7.2e+20, "valence_top_at": "Γ", "distance_to_the_next_valence_band_eV": 0.23}, "structure": {"cell": {"a": 10.283, "b": 7.422, "c": 6.891, "beta": 104.22}, "sites": [["La", "4i", 0.2252, 0, 0.1391], ["Se", "4i", 0.3645, 0, 0.7371], ["Cl", "4i", 0.0252, 0, 0.7654], ["O", "4i", 0.2823, 0, 0.5038], ["O", "4i", 0.4749, 0, 0.239], ["O", "8j", 0.1826, 0.3275, 0.1415]], "relaxed_in": "r²SCAN", "starting_structure": "a calculated one from the Alexandria database"}, "ground_state": {"method": "r²SCAN", "program": "dft", "energy_above_hull_meV_per_atom": 0, "magnetic_order": "none"}, "notes_on_the_results": {"notes": ["Holes, whose edge lies at Γ: 0.66 mₑ along c, 320 normal to the bc plane and 590 along b, with a harmonic mean of 1.96. Their density-of-states mass, with all bands and valleys, is 9.36 mₑ. At the edge's own wavevector, the next band lies 0.34 eV lower. Among the states within 0.1 eV of the edge, that vertical distance falls to about 0.23 eV."]}, "run_times": {"this_property": ["r²SCAN single point with band energies, 5 runs (14 atoms, 45 k-points): from 10 s (bands at 293 k-points) to 37 s (bands at 320 k-points) on 16 vCPUs, summing to 1.9 min.", "BoltzTraP2, band interpolation and Boltzmann transport (14 atoms, 5 bands, 572 irreducible k-points): 7 s on 4 vCPUs (AMD EPYC).", "Together these used 31 vCPU-minutes."]}}